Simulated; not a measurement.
{"formula": "ThB2O5", "space_group": "C2/c", "property": "Seebeck coefficient against doping and temperature", "of": {"carriers": "holes"}, "method": {"name": "Boltzmann equation at a constant relaxation time, on HSE06's bands with spin–orbit coupling, as our own script fitted them to its levels and r²SCAN's", "program": "The DFT code and BoltzTraP2 26.3.1", "known_error": "In our only tests with gaps over 1 eV in r²SCAN, on three oxides and TiCoSb, whose gaps reach 2.2 eV, it fell short of all 14 measured coefficients, typically by a third. Our checks add no k-points between the lines that a note describes, so a value can occasionally be off by several times what they show, above all where many bands cross near an edge, as in a supercell."}, "notes": ["Each mass is that of one parabolic band with as many holes and the same conductivity or Seebeck coefficient.", "While one sign of carrier conducts, the coefficient depends on how the relaxation time changes with energy, and not on its length. The second set of values has scattering in proportion to the density of states, which in doped crystals missed measurements by more, nearly always falling short, and sometimes had the wrong sign.", "Doping only moves the Fermi level in the static crystal's bands, which is crude at 10²¹ per cm³. Phonon drag and polarons are left out, and whether the crystal can be so doped or so heated isn't calculated.", "The remaining notes are on the crystal's structure and ground state.", "The gap in r²SCAN is typically 20 to 30% too narrow, by our tests."], "caution": "Some of these results are doubtful; see the notes after them.", "structure": {"cell": {"a": 11.586, "b": 6.956, "c": 10.301, "beta": 101.52}, "sites": [["Th", "8f", 0.1818, 0.2009, 0.3066], ["B", "8f", 0.0254, 0.2542, 0.5], ["B", "8f", 0.1341, 0.3031, 0.8581], ["O", "8f", 0.024, 0.1949, 0.1253], ["O", "8f", 0.0361, 0.325, 0.9108], ["O", "8f", 0.1459, 0.2529, 0.5309], ["O", "8f", 0.1827, 0.4615, 0.8108], ["O", "8f", 0.1858, 0.1316, 0.8405]], "relaxed_in": "r²SCAN", "starting_structure": "a calculated one from the Materials Project"}, "values": {"net_doping_per_cm3": [1e+18, 1e+19, 1e+20, 1e+21], "seebeck_coefficient_microvolt_per_K": {"300 K": [672, 474, 282, 126], "600 K": [766, 568, 371, 180], "900 K": [799, 601, 402, 204]}, "seebeck_coefficient_with_scattering_by_density_of_states_microvolt_per_K": {"300 K": [588, 391, 205, 86], "600 K": [725, 527, 333, 172], "900 K": [787, 589, 392, 206]}, "seebeck_coefficient_by_axis_microvolt_per_K": {"best conducting": {"300 K": [677, 480, 287, 118], "600 K": [758, 560, 362, 169], "900 K": [788, 589, 391, 192]}, "second": {"300 K": [661, 464, 274, 141], "600 K": [779, 581, 385, 198], "900 K": [816, 617, 419, 221]}, "third": {"300 K": [680, 483, 294, 122], "600 K": [764, 566, 368, 173], "900 K": [798, 600, 402, 204]}}, "conductivity_over_relaxation_time_1e18_per_ohm_m_s": {"300 K": [0.019, 0.19, 1.8, 16], "600 K": [0.016, 0.16, 1.6, 16], "900 K": [0.015, 0.15, 1.5, 15]}, "conductivity_over_relaxation_time_by_axis_1e18_per_ohm_m_s": {"best conducting": {"300 K": [0.035, 0.35, 3.4, 32], "600 K": [0.03, 0.3, 3.0, 28], "900 K": [0.026, 0.26, 2.6, 25]}, "second": {"300 K": [0.02, 0.2, 2.0, 17], "600 K": [0.018, 0.18, 1.8, 18], "900 K": [0.018, 0.18, 1.8, 18]}, "third": {"300 K": [0.0011, 0.011, 0.11, 1.1], "600 K": [0.00097, 0.0097, 0.097, 0.92], "900 K": [0.00089, 0.0089, 0.089, 0.85]}}, "fermi_level_below_the_valence_band_top_eV": {"300 K": [-0.13, -0.07, -0.01, 0.08], "600 K": [-0.33, -0.21, -0.09, 0.05], "900 K": [-0.54, -0.36, -0.18, 0.02]}, "conductivity_mass_in_electron_masses": {"300 K": [1.5, 1.5, 1.5, 1.7], "600 K": [1.7, 1.7, 1.7, 1.8], "900 K": [1.9, 1.9, 1.9, 1.9]}, "seebeck_mass_in_electron_masses": {"300 K": [4.0, 4.0, 4.1, 4.8], "600 K": [4.1, 4.1, 4.1, 4.0], "900 K": [3.6, 3.6, 3.5, 3.3]}, "highest_power_factor_over_relaxation_time_1e10_W_per_m_K2_s": {"300 K": 26, "600 K": 50, "900 K": 61}, "doping_at_that_power_factor_per_cm3": {"300 K": 1e+21, "600 K": 1e+21, "900 K": 1e+21}, "seebeck_coefficient_at_that_power_factor_microvolt_per_K": {"300 K": 126, "600 K": 180, "900 K": 204}, "gap_of_these_bands_eV": 6.85}, "ground_state": {"method": "r²SCAN", "program": "dft", "energy_above_hull_meV_per_atom": 8, "magnetic_order": "none"}, "notes_on_the_results": {"notes": ["The bands are r²SCAN's, corrected by a fit to HSE06's own levels at 48 k-points. Near the edges the fit misses a point that is left out of it by about 14 meV, on average.", "The bands have a gap of 6.85 eV, against a gap of 5.42 eV in r²SCAN with spin–orbit coupling. HSE06 places f bands only roughly, so these results would be unreliable if the narrow f bands of Th lay near a band edge, which this calculation doesn't tell.", "Within 0.3 eV of their top, the valence bands have maxima at Γ (one valley), at the zone-boundary point k = (1, 0, 0) (one valley, 0.10 eV lower), at the zone-boundary point k = (1, 0, −0.5) (one valley, 0.11 eV lower) and at the zone-boundary point k = (1, 0, 0) (one valley, 0.16 eV lower). Here k is in the reciprocal axes of the conventional cell. Valleys with a barrier of under 15 meV between them count as one. Where two bands cross, the interpolation can make the crossing look like a valley.", "The sums count the calculated bands' states within 1.2 eV of the band edges, with BoltzTraP2's limit on the Fermi function's argument (fd._FD_XMAX) set to 60. For the second set, our script finds the mean squared velocity at each energy in bins of 0.005 meV, on up to eight randomly shifted k-meshes.", "BoltzTraP2 interpolated the bands from 500 k-points that symmetry leaves distinct, and misses further points near the edges by about 1 meV. The crystal's lattice planes lie up to 10.1 Å apart, so each k-point near a band edge was put on a line of 12 across the zone, at right angles to those planes. As a check, the sums were repeated with lines of half as many, and with a Fourier series that is smoother from one line to the next, each time with other random shifts. That changes the given tables of Seebeck coefficients and conductivities by 5% or less, with a coefficient's size taken as at least 86 μV/K and at most 500.", "The values without an axis are for grains of all orientations side by side. In so low a symmetry the axes are the conductivity's principal ones, which are found anew at each doping and temperature. It can conduct under 5% as well along the third as it does at best, so the coefficient there is of little use.", "The highest power factor is sought among the dopings of 10¹⁷ to 10²¹ per cm³ that give the coefficient the carriers' own sign, and leave the Fermi level within 0.5 eV of the gap. At 300, 600 and 900 K it is still rising at one of those limits."]}, "run_times": {"this_property": ["r²SCAN+SOC single point with band energies, 7 runs (32 atoms, 30 k-points): from 11 s (bands at 6 k-points) to 2.1 min (bands at 59 k-points) on 16 vCPUs, summing to 6.0 min.", "Gaussian-process model of a hybrid's correction to the bands, 4 runs: 2 to 4 s each on 4 vCPUs, summing to 10 s.", "HSE06+SOC single point with band energies, 7 runs (32 atoms, 15 k-points, bands at 6 k-points, light settings): 75 s to 4.2 min each on 32 vCPUs, summing to 20 min.", "r²SCAN+SOC single point with band energies, 5 runs (32 atoms, 30 k-points): from 60 s (bands at 66 k-points) to 5.0 min (bands at 65 k-points) on 16 vCPUs (Intel Xeon), summing to 12 min.", "BoltzTraP2, band interpolation and Boltzmann transport, 3 runs (32 atoms, 34 bands): from 25 s to 43 s (both of those: 500 irreducible k-points) on 4 vCPUs (AMD EPYC), summing to 1.7 min.", "BoltzTraP2, band interpolation and search for valleys (32 atoms, 34 bands, 178 irreducible k-points): 2 s on 4 vCPUs (AMD EPYC).", "Together these used 16 vCPU-hours."]}}